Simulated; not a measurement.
{"formula": "BiMn2O2(PO4)", "space_group": "Pnma", "property": "band gap and magnetic moments under pressure", "method": {"name": "r²SCAN+U (U = 1.7 eV on Mn), from cells of slightly less and more volume with the shape and atoms relaxed, at 0 K", "program": "dft", "known_error": "In our tests of r²SCAN on nine mostly stiff crystals without moments, the gap's dE/d ln V was on average 1.0 eV from the measured one and its dE/dP 7 meV per GPa, though a soft crystal's error per GPa can be many times that, and those tests say nothing of a magnet's slopes."}, "notes": ["The slopes leave out spin–orbit coupling, which can change them.", "The remaining notes are on the crystal's structure and ground state.", "In our tests on oxides, the gap in r²SCAN with a U missed measured ones by 0.5 eV on average, and was about as often too wide as too narrow.", "With spin–orbit coupling a gap in r²SCAN+U is usually too narrow, so it needn't be nearer the real one than the gap without.", "r²SCAN+U can choose the wrong magnetic order, or give one to a crystal that really has none."], "caution": "The crystal's structure or ground state is in some doubt; see the notes after the results.", "structure": {"cell": {"a": 12.091, "b": 5.389, "c": 8.109}, "sites": [["Bi", "4c", 0.0947, 0.25, 0.0123], ["Mn", "4c", 0.3982, 0.25, 0.1902], ["Mn", "4c", 0.4017, 0.25, 0.7931], ["P", "4c", 0.1974, 0.25, 0.4685], ["O", "4c", 0.2394, 0.25, 0.2891], ["O", "4c", 0.294, 0.25, 0.5902], ["O", "8d", 0.0057, 0.5027, 0.8341], ["O", "8d", 0.1263, 0.013, 0.492]], "relaxed_in": "r²SCAN+U (U = 1.7 eV on Mn)", "starting_structure": "a calculated one from the Materials Project"}, "values": {"gap_slope_with_pressure_meV_per_GPa": -41.5, "gap_slope_with_log_volume_eV": 3.65, "least_direct_gap_slope_with_log_volume_eV": 3.53, "log_moment_slope_with_log_volume": 0.07, "hydrostatic_bulk_modulus_GPa": 87.9}, "ground_state": {"method": "r²SCAN+U", "program": "dft", "energy_above_hull_meV_per_atom": 0, "band_gap_eV": 2.46, "band_gap_with_spin_orbit_eV": 2.11, "magnetic_order": "antiferromagnetic"}, "notes_on_the_results": {"notes": ["With 2% less and more volume (steps of 0.02 in ln V), and the shape and atoms relaxed, in the same magnetic order, the pressure changes by +1.85 and −1.66 GPa, which is a bulk modulus of 87.9 GPa. Each 1% of volume changes a by 0.63%, b by 0.19% and c by 0.19%.", "The r²SCAN+U gap changes by −74 meV when squeezed and by +72 meV when stretched, so dE/d ln V is 3.65 eV and dE/dP is −41.5 meV per GPa.", "The least direct gap changes by −72 meV when squeezed and by +69 meV when stretched, so its dE/d ln V is 3.53 eV and its dE/dP is −40.2 meV per GPa.", "The integral of the spin density's size, which is 0.97 μB per atom, changes by −0.14% when squeezed and by +0.14% when stretched, so d ln m/d ln V is 0.07.", "The remaining notes are on the crystal's structure and ground state.", "The ground state's band edges weren't searched for again with spin–orbit coupling, so its gap with that may be too wide."]}, "run_times": {"this_property": ["r²SCAN+U relaxation in a fixed cell, 6 runs (40 atoms, 105 k-points, spin-polarised): from 1.8 min (3 steps) to 2.8 min (6 steps) on 16 vCPUs (AMD EPYC), summing to 14 min.", "r²SCAN+U single point with band energies, 3 runs (40 atoms, 105 k-points, bands at 34 k-points, spin-polarised): 58 to 72 s each on 16 vCPUs (AMD EPYC), summing to 3.1 min.", "Together these used 4.5 vCPU-hours."]}}